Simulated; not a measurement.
{"series": "the N vacancy in a stack of Si₃N₄ on Si(111), by its depth at interface 1, Si(111) under Si₃N₄", "what_changes": "its depth, and with it the local bonds and strain, and the potential of any built-in field, which in a glass is an accident of this small cell", "about": "These values are gathered from the members' own records, and the series may have further members that aren't given here. A pair of members is compared in the methods that have both. The methods disagree on it if two put it in opposite orders, each by more than any stated margin, and it's otherwise too close to tell if one is within that margin. Signs are counted likewise. A percentage is null where the mean size is within the margin. Agreement between methods doesn't show that they're right.", "quantities": [{"quantity": "the level +1/0, in eV over the valence edge of Si", "methods_and_checks": ["Plane-wave PAW DFT, with waves that fade out about a cutoff of 510 eV and end at 561, the one k-point (¼, ¼, ¼) and 0.01 eV of Gaussian smearing. The meta-GGA r²SCAN and the screened hybrid HSE06 each relaxed all the atoms, at a fixed lattice. Each cell is a periodic stack of 200 to 350 atoms or so, and a charge's images are corrected for in a model of layered dielectrics. Each charge has the lowest form that a search found near that site with the charge kept at the defect. Where a level lies outside the stack's gap, one of its charges is only metastable, and may lie several eV over a form that gives its carrier to the bands. A layer's band edges are calculated apart, in the same functional on a k-mesh, and lined up by the potential at its inner atoms. They are the bulk material's, and lack a thin layer's confinement, though a monolayer's are those of the lone sheet. A crystal's have r²SCAN's shift from spin–orbit coupling, which nothing else has, and a glass's lie in the tails of its bands. Against 10 measured levels of dangling bonds at Si and SiC under SiO₂, HSE06 was 0.58 eV off on average (28% of the gap). That failed our check, as it did no better between like cases than predicting no change. On Si its +1/0 levels were on average 0.31 eV too low (28%), and its 0/−1 levels 0.13 eV too high (12%). On SiC those of a C adatom over a second-layer C, which may not be the measured centre, were 2.01 eV too high (62%). Against 46 measured levels of main-group defects in bulk crystals, placed in the middle of such stacks' channels, HSE06 gave a value for 43, and was 0.13 eV off on average (7% of the gap). That missed our marks, but beat predicting no change between like cases. Against 24 measured levels of transition metals placed likewise, HSE06 was 0.18 eV off on average (13% of the gap). That passed our check. Against 9 measured levels in insulators, which are less surely assigned, HSE06 gave a value for 7, and was 0.54 eV off on average (8% of the insulator's calculated gap), mostly too low. That missed our marks, but beat predicting no change between like cases. Against 36 measured valence offsets at insulators, HSE06 was 0.73 eV off on average (36% of their size), mostly too low. That missed our marks, but beat predicting no change between like cases. HSE06's isotropic hyperfine couplings were a median of 22% from 9 measured ones. That missed our marks, but beat predicting no change between like cases."], "members": [{"member": "0.8 Å into the amorphous Si₃N₄ from interface 1, Si(111) under Si₃N₄ (at N231, which was bonded to three Si)", "note": "In HSE06 these two charges are never the lowest together.", "HSE06": 1.35, "HISS": 1.68, "TASK": 1.04, "r²SCAN": 0.97}, {"member": "1.2 Å into the amorphous Si₃N₄ from interface 1, Si(111) under Si₃N₄ (at N227, which was bonded to three Si)", "note": "In HSE06 these two charges are never the lowest together. In HSE06's charge +1 one of the stack's own H atoms has left its bond (N163–H164), which makes another defect. Its energy and levels include that reaction.", "HSE06": 1.73, "HISS": 2.0, "TASK": 1.41, "r²SCAN": 1.29}, {"member": "2.4 Å into the amorphous Si₃N₄ from interface 1, Si(111) under Si₃N₄ (at N235, which was bonded to three Si)", "note": "In HSE06 these two charges are never the lowest together. In HSE06's charge −1 one of the stack's own H atoms has left its bond (Si125–H126), which makes another defect. Its energy and levels include that reaction.", "HSE06": 2.64, "HISS": 2.89, "TASK": 2.25, "r²SCAN": 2.13}, {"member": "3.2 Å into the amorphous Si₃N₄ from interface 1, Si(111) under Si₃N₄ (at N220, which was bonded to three Si)", "HSE06": 0.3, "HISS": 0.41, "TASK": 0.07, "r²SCAN": 0.05}, {"member": "4.5 Å into the amorphous Si₃N₄ from interface 1, Si(111) under Si₃N₄ (at N243, which was bonded to three Si)", "note": "In HSE06 these two charges are never the lowest together.", "HSE06": 0.49, "HISS": 0.63, "TASK": 0.35, "r²SCAN": 0.24}, {"member": "5.4 Å into the amorphous Si₃N₄ from interface 1, Si(111) under Si₃N₄ (at N242, which was bonded to three Si)", "note": "In HSE06 these two charges are never the lowest together. In HSE06's charge −1 a neighbouring Si has moved into the vacant site and left its own, which makes another defect. So a level between such a charge and another joins two different defects.", "HSE06": 1.33, "HISS": 1.45, "TASK": 1.17, "r²SCAN": 1.01}], "agreement": {"margin": 0.05, "HISS against HSE06": {"on_each_member's_sign": {"agree": 6, "disagree": 0}, "on_each_pair's_order": {"agree": 14, "disagree": 0, "too_close_to_tell": 1}, "mean_difference": 0.203, "mean_absolute_difference_as_percent_of_the_mean_size": 15.6, "mean_absolute_difference_in_changes_between_members_as_percent_of_their_mean_size": 10.8}, "TASK against HSE06": {"on_each_member's_sign": {"agree": 6, "disagree": 0}, "on_each_pair's_order": {"agree": 14, "disagree": 0, "too_close_to_tell": 1}, "mean_difference": -0.258, "mean_absolute_difference_as_percent_of_the_mean_size": 19.8, "mean_absolute_difference_in_changes_between_members_as_percent_of_their_mean_size": 11.7}, "r²SCAN against HSE06": {"on_each_member's_sign": {"agree": 5, "disagree": 0, "too_close_to_tell": 1}, "on_each_pair's_order": {"agree": 14, "disagree": 0, "too_close_to_tell": 1}, "mean_difference": -0.358, "mean_absolute_difference_as_percent_of_the_mean_size": 27.4, "mean_absolute_difference_in_changes_between_members_as_percent_of_their_mean_size": 12.5}}}, {"quantity": "the level +1/−1, in eV over the valence edge of Si", "methods_and_checks": ["Plane-wave PAW DFT, with waves that fade out about a cutoff of 510 eV and end at 561, the one k-point (¼, ¼, ¼) and 0.01 eV of Gaussian smearing. The meta-GGA r²SCAN and the screened hybrid HSE06 each relaxed all the atoms, at a fixed lattice. Each cell is a periodic stack of 200 to 350 atoms or so, and a charge's images are corrected for in a model of layered dielectrics. Each charge has the lowest form that a search found near that site with the charge kept at the defect. Where a level lies outside the stack's gap, one of its charges is only metastable, and may lie several eV over a form that gives its carrier to the bands. A layer's band edges are calculated apart, in the same functional on a k-mesh, and lined up by the potential at its inner atoms. They are the bulk material's, and lack a thin layer's confinement, though a monolayer's are those of the lone sheet. A crystal's have r²SCAN's shift from spin–orbit coupling, which nothing else has, and a glass's lie in the tails of its bands. Against 10 measured levels of dangling bonds at Si and SiC under SiO₂, HSE06 was 0.58 eV off on average (28% of the gap). That failed our check, as it did no better between like cases than predicting no change. On Si its +1/0 levels were on average 0.31 eV too low (28%), and its 0/−1 levels 0.13 eV too high (12%). On SiC those of a C adatom over a second-layer C, which may not be the measured centre, were 2.01 eV too high (62%). Against 46 measured levels of main-group defects in bulk crystals, placed in the middle of such stacks' channels, HSE06 gave a value for 43, and was 0.13 eV off on average (7% of the gap). That missed our marks, but beat predicting no change between like cases. Against 24 measured levels of transition metals placed likewise, HSE06 was 0.18 eV off on average (13% of the gap). That passed our check. Against 9 measured levels in insulators, which are less surely assigned, HSE06 gave a value for 7, and was 0.54 eV off on average (8% of the insulator's calculated gap), mostly too low. That missed our marks, but beat predicting no change between like cases. Against 36 measured valence offsets at insulators, HSE06 was 0.73 eV off on average (36% of their size), mostly too low. That missed our marks, but beat predicting no change between like cases. HSE06's isotropic hyperfine couplings were a median of 22% from 9 measured ones. That missed our marks, but beat predicting no change between like cases."], "members": [{"member": "0.8 Å into the amorphous Si₃N₄ from interface 1, Si(111) under Si₃N₄ (at N231, which was bonded to three Si)", "HSE06": 1.17, "HISS": 1.44, "TASK": 0.93, "r²SCAN": 0.86}, {"member": "1.2 Å into the amorphous Si₃N₄ from interface 1, Si(111) under Si₃N₄ (at N227, which was bonded to three Si)", "note": "In HSE06's charge +1 one of the stack's own H atoms has left its bond (N163–H164), which makes another defect. Its energy and levels include that reaction.", "HSE06": 0.89, "HISS": 1.13, "TASK": 0.59, "r²SCAN": 0.61}, {"member": "2.4 Å into the amorphous Si₃N₄ from interface 1, Si(111) under Si₃N₄ (at N235, which was bonded to three Si)", "note": "In HSE06's charge −1 one of the stack's own H atoms has left its bond (Si125–H126), which makes another defect. Its energy and levels include that reaction.", "HSE06": 1.23, "HISS": 1.43, "TASK": 0.85, "r²SCAN": 0.85}, {"member": "4.5 Å into the amorphous Si₃N₄ from interface 1, Si(111) under Si₃N₄ (at N243, which was bonded to three Si)", "HSE06": 0.03, "HISS": 0.13, "TASK": -0.2, "r²SCAN": -0.22}, {"member": "5.4 Å into the amorphous Si₃N₄ from interface 1, Si(111) under Si₃N₄ (at N242, which was bonded to three Si)", "note": "In HSE06's charge −1 a neighbouring Si has moved into the vacant site and left its own, which makes another defect. So a level between such a charge and another joins two different defects.", "HSE06": 0.58, "HISS": 0.8, "TASK": 0.24, "r²SCAN": 0.3}], "agreement": {"margin": 0.05, "HISS against HSE06": {"on_each_member's_sign": {"agree": 4, "disagree": 0, "too_close_to_tell": 1}, "on_each_pair's_order": {"agree": 9, "disagree": 0, "too_close_to_tell": 1}, "mean_difference": 0.206, "mean_absolute_difference_as_percent_of_the_mean_size": 26.4, "mean_absolute_difference_in_changes_between_members_as_percent_of_their_mean_size": 12.7}, "TASK against HSE06": {"on_each_member's_sign": {"agree": 4, "disagree": 0, "too_close_to_tell": 1}, "on_each_pair's_order": {"agree": 9, "disagree": 1}, "mean_difference": -0.298, "mean_absolute_difference_as_percent_of_the_mean_size": 38.2, "mean_absolute_difference_in_changes_between_members_as_percent_of_their_mean_size": 13.4}, "r²SCAN against HSE06": {"on_each_member's_sign": {"agree": 4, "disagree": 0, "too_close_to_tell": 1}, "on_each_pair's_order": {"agree": 9, "disagree": 0, "too_close_to_tell": 1}, "mean_difference": -0.3, "mean_absolute_difference_as_percent_of_the_mean_size": 38.5, "mean_absolute_difference_in_changes_between_members_as_percent_of_their_mean_size": 9.7}}}, {"quantity": "the level 0/−1, in eV over the valence edge of Si", "methods_and_checks": ["Plane-wave PAW DFT, with waves that fade out about a cutoff of 510 eV and end at 561, the one k-point (¼, ¼, ¼) and 0.01 eV of Gaussian smearing. The meta-GGA r²SCAN and the screened hybrid HSE06 each relaxed all the atoms, at a fixed lattice. Each cell is a periodic stack of 200 to 350 atoms or so, and a charge's images are corrected for in a model of layered dielectrics. Each charge has the lowest form that a search found near that site with the charge kept at the defect. Where a level lies outside the stack's gap, one of its charges is only metastable, and may lie several eV over a form that gives its carrier to the bands. A layer's band edges are calculated apart, in the same functional on a k-mesh, and lined up by the potential at its inner atoms. They are the bulk material's, and lack a thin layer's confinement, though a monolayer's are those of the lone sheet. A crystal's have r²SCAN's shift from spin–orbit coupling, which nothing else has, and a glass's lie in the tails of its bands. Against 10 measured levels of dangling bonds at Si and SiC under SiO₂, HSE06 was 0.58 eV off on average (28% of the gap). That failed our check, as it did no better between like cases than predicting no change. On Si its +1/0 levels were on average 0.31 eV too low (28%), and its 0/−1 levels 0.13 eV too high (12%). On SiC those of a C adatom over a second-layer C, which may not be the measured centre, were 2.01 eV too high (62%). Against 46 measured levels of main-group defects in bulk crystals, placed in the middle of such stacks' channels, HSE06 gave a value for 43, and was 0.13 eV off on average (7% of the gap). That missed our marks, but beat predicting no change between like cases. Against 24 measured levels of transition metals placed likewise, HSE06 was 0.18 eV off on average (13% of the gap). That passed our check. Against 9 measured levels in insulators, which are less surely assigned, HSE06 gave a value for 7, and was 0.54 eV off on average (8% of the insulator's calculated gap), mostly too low. That missed our marks, but beat predicting no change between like cases. Against 36 measured valence offsets at insulators, HSE06 was 0.73 eV off on average (36% of their size), mostly too low. That missed our marks, but beat predicting no change between like cases. HSE06's isotropic hyperfine couplings were a median of 22% from 9 measured ones. That missed our marks, but beat predicting no change between like cases."], "members": [{"member": "0.8 Å into the amorphous Si₃N₄ from interface 1, Si(111) under Si₃N₄ (at N231, which was bonded to three Si)", "note": "In HSE06 these two charges are never the lowest together.", "HSE06": 0.98, "HISS": 1.21, "TASK": 0.81, "r²SCAN": 0.75}, {"member": "1.2 Å into the amorphous Si₃N₄ from interface 1, Si(111) under Si₃N₄ (at N227, which was bonded to three Si)", "note": "In HSE06 these two charges are never the lowest together. In HSE06's charge +1 one of the stack's own H atoms has left its bond (N163–H164), which makes another defect. Its energy and levels include that reaction.", "HSE06": 0.05, "HISS": 0.26, "TASK": -0.22, "r²SCAN": -0.08}, {"member": "2.4 Å into the amorphous Si₃N₄ from interface 1, Si(111) under Si₃N₄ (at N235, which was bonded to three Si)", "note": "In HSE06 these two charges are never the lowest together. In HSE06's charge −1 one of the stack's own H atoms has left its bond (Si125–H126), which makes another defect. Its energy and levels include that reaction.", "HSE06": -0.18, "HISS": -0.03, "TASK": -0.54, "r²SCAN": -0.43}, {"member": "3.2 Å into the amorphous Si₃N₄ from interface 1, Si(111) under Si₃N₄ (at N220, which was bonded to three Si)", "HSE06": 0.9, "HISS": 1.16, "TASK": 0.67, "r²SCAN": 0.67}, {"member": "4.5 Å into the amorphous Si₃N₄ from interface 1, Si(111) under Si₃N₄ (at N243, which was bonded to three Si)", "note": "In HSE06 these two charges are never the lowest together.", "HSE06": -0.43, "HISS": -0.37, "TASK": -0.75, "r²SCAN": -0.68}, {"member": "5.4 Å into the amorphous Si₃N₄ from interface 1, Si(111) under Si₃N₄ (at N242, which was bonded to three Si)", "note": "In HSE06 these two charges are never the lowest together. In HSE06's charge −1 a neighbouring Si has moved into the vacant site and left its own, which makes another defect. So a level between such a charge and another joins two different defects.", "HSE06": -0.16, "HISS": 0.14, "TASK": -0.69, "r²SCAN": -0.41}], "agreement": {"margin": 0.05, "HISS against HSE06": {"on_each_member's_sign": {"agree": 3, "disagree": 1, "too_close_to_tell": 2}, "on_each_pair's_order": {"agree": 13, "disagree": 0, "too_close_to_tell": 2}, "mean_difference": 0.202, "mean_absolute_difference_as_percent_of_the_mean_size": 44.8, "mean_absolute_difference_in_changes_between_members_as_percent_of_their_mean_size": 14.8}, "TASK against HSE06": {"on_each_member's_sign": {"agree": 5, "disagree": 0, "too_close_to_tell": 1}, "on_each_pair's_order": {"agree": 14, "disagree": 0, "too_close_to_tell": 1}, "mean_difference": -0.313, "mean_absolute_difference_as_percent_of_the_mean_size": 69.6, "mean_absolute_difference_in_changes_between_members_as_percent_of_their_mean_size": 21.3}, "r²SCAN against HSE06": {"on_each_member's_sign": {"agree": 5, "disagree": 0, "too_close_to_tell": 1}, "on_each_pair's_order": {"agree": 14, "disagree": 0, "too_close_to_tell": 1}, "mean_difference": -0.223, "mean_absolute_difference_as_percent_of_the_mean_size": 49.6, "mean_absolute_difference_in_changes_between_members_as_percent_of_their_mean_size": 6.5}}}, {"quantity": "the formation energy of charge +1, in eV, with atoms exchanged with their elements and the Fermi level at the valence edge of Si", "methods_and_checks": ["Plane-wave PAW DFT, with waves that fade out about a cutoff of 510 eV and end at 561, the one k-point (¼, ¼, ¼) and 0.01 eV of Gaussian smearing. The meta-GGA r²SCAN and the screened hybrid HSE06 each relaxed all the atoms, at a fixed lattice. Each cell is a periodic stack of 200 to 350 atoms or so, and a charge's images are corrected for in a model of layered dielectrics. Each charge has the lowest form that a search found near that site with the charge kept at the defect. Where a level lies outside the stack's gap, one of its charges is only metastable, and may lie several eV over a form that gives its carrier to the bands. A layer's band edges are calculated apart, in the same functional on a k-mesh, and lined up by the potential at its inner atoms. They are the bulk material's, and lack a thin layer's confinement, though a monolayer's are those of the lone sheet. A crystal's have r²SCAN's shift from spin–orbit coupling, which nothing else has, and a glass's lie in the tails of its bands. Against 10 measured levels of dangling bonds at Si and SiC under SiO₂, HSE06 was 0.58 eV off on average (28% of the gap). That failed our check, as it did no better between like cases than predicting no change. On Si its +1/0 levels were on average 0.31 eV too low (28%), and its 0/−1 levels 0.13 eV too high (12%). On SiC those of a C adatom over a second-layer C, which may not be the measured centre, were 2.01 eV too high (62%). Against 46 measured levels of main-group defects in bulk crystals, placed in the middle of such stacks' channels, HSE06 gave a value for 43, and was 0.13 eV off on average (7% of the gap). That missed our marks, but beat predicting no change between like cases. Against 24 measured levels of transition metals placed likewise, HSE06 was 0.18 eV off on average (13% of the gap). That passed our check. Against 9 measured levels in insulators, which are less surely assigned, HSE06 gave a value for 7, and was 0.54 eV off on average (8% of the insulator's calculated gap), mostly too low. That missed our marks, but beat predicting no change between like cases. Against 36 measured valence offsets at insulators, HSE06 was 0.73 eV off on average (36% of their size), mostly too low. That missed our marks, but beat predicting no change between like cases. HSE06's isotropic hyperfine couplings were a median of 22% from 9 measured ones. That missed our marks, but beat predicting no change between like cases."], "members": [{"member": "0.8 Å into the amorphous Si₃N₄ from interface 1, Si(111) under Si₃N₄ (at N231, which was bonded to three Si)", "HSE06": 2.34, "HISS": 2.51, "r²SCAN": 2.79}, {"member": "1.2 Å into the amorphous Si₃N₄ from interface 1, Si(111) under Si₃N₄ (at N227, which was bonded to three Si)", "note": "In HSE06's charge +1 one of the stack's own H atoms has left its bond (N163–H164), which makes another defect. Its energy and levels include that reaction.", "HSE06": 2.44, "HISS": 2.55, "r²SCAN": 2.85}, {"member": "2.4 Å into the amorphous Si₃N₄ from interface 1, Si(111) under Si₃N₄ (at N235, which was bonded to three Si)", "note": "In HSE06's charge −1 one of the stack's own H atoms has left its bond (Si125–H126), which makes another defect. Its energy and levels include that reaction.", "HSE06": 1.59, "HISS": 1.74, "r²SCAN": 2.18}, {"member": "3.2 Å into the amorphous Si₃N₄ from interface 1, Si(111) under Si₃N₄ (at N220, which was bonded to three Si)", "HSE06": 4.41, "HISS": 4.74, "r²SCAN": 4.79}, {"member": "4.5 Å into the amorphous Si₃N₄ from interface 1, Si(111) under Si₃N₄ (at N243, which was bonded to three Si)", "HSE06": 4.24, "HISS": 4.58, "r²SCAN": 4.58}, {"member": "5.4 Å into the amorphous Si₃N₄ from interface 1, Si(111) under Si₃N₄ (at N242, which was bonded to three Si)", "note": "In HSE06's charge −1 a neighbouring Si has moved into the vacant site and left its own, which makes another defect. So a level between such a charge and another joins two different defects.", "HSE06": 2.72, "HISS": 2.91, "r²SCAN": 3.12}], "agreement": {"margin": 0.05, "all methods": {"on_each_member's_sign": {"agree": 6, "disagree": 0}, "on_each_pair's_order": {"agree": 14, "disagree": 0, "too_close_to_tell": 1}}, "HISS against HSE06": {"on_each_member's_sign": {"agree": 6, "disagree": 0}, "on_each_pair's_order": {"agree": 14, "disagree": 0, "too_close_to_tell": 1}, "mean_difference": 0.215, "mean_absolute_difference_as_percent_of_the_mean_size": 7.3, "mean_absolute_difference_in_changes_between_members_as_percent_of_their_mean_size": 8.5}, "r²SCAN against HSE06": {"on_each_member's_sign": {"agree": 6, "disagree": 0}, "on_each_pair's_order": {"agree": 15, "disagree": 0}, "mean_difference": 0.428, "mean_absolute_difference_as_percent_of_the_mean_size": 14.5, "mean_absolute_difference_in_changes_between_members_as_percent_of_their_mean_size": 7.3}}}, {"quantity": "the formation energy of charge 0, in eV, with atoms exchanged with their elements", "methods_and_checks": ["Plane-wave PAW DFT, with waves that fade out about a cutoff of 510 eV and end at 561, the one k-point (¼, ¼, ¼) and 0.01 eV of Gaussian smearing. The meta-GGA r²SCAN and the screened hybrid HSE06 each relaxed all the atoms, at a fixed lattice. Each cell is a periodic stack of 200 to 350 atoms or so, and a charge's images are corrected for in a model of layered dielectrics. Each charge has the lowest form that a search found near that site with the charge kept at the defect. Where a level lies outside the stack's gap, one of its charges is only metastable, and may lie several eV over a form that gives its carrier to the bands. A layer's band edges are calculated apart, in the same functional on a k-mesh, and lined up by the potential at its inner atoms. They are the bulk material's, and lack a thin layer's confinement, though a monolayer's are those of the lone sheet. A crystal's have r²SCAN's shift from spin–orbit coupling, which nothing else has, and a glass's lie in the tails of its bands. Against 10 measured levels of dangling bonds at Si and SiC under SiO₂, HSE06 was 0.58 eV off on average (28% of the gap). That failed our check, as it did no better between like cases than predicting no change. On Si its +1/0 levels were on average 0.31 eV too low (28%), and its 0/−1 levels 0.13 eV too high (12%). On SiC those of a C adatom over a second-layer C, which may not be the measured centre, were 2.01 eV too high (62%). Against 46 measured levels of main-group defects in bulk crystals, placed in the middle of such stacks' channels, HSE06 gave a value for 43, and was 0.13 eV off on average (7% of the gap). That missed our marks, but beat predicting no change between like cases. Against 24 measured levels of transition metals placed likewise, HSE06 was 0.18 eV off on average (13% of the gap). That passed our check. Against 9 measured levels in insulators, which are less surely assigned, HSE06 gave a value for 7, and was 0.54 eV off on average (8% of the insulator's calculated gap), mostly too low. That missed our marks, but beat predicting no change between like cases. Against 36 measured valence offsets at insulators, HSE06 was 0.73 eV off on average (36% of their size), mostly too low. That missed our marks, but beat predicting no change between like cases. HSE06's isotropic hyperfine couplings were a median of 22% from 9 measured ones. That missed our marks, but beat predicting no change between like cases."], "members": [{"member": "0.8 Å into the amorphous Si₃N₄ from interface 1, Si(111) under Si₃N₄ (at N231, which was bonded to three Si)", "HSE06": 3.69, "HISS": 4.19, "r²SCAN": 3.75}, {"member": "1.2 Å into the amorphous Si₃N₄ from interface 1, Si(111) under Si₃N₄ (at N227, which was bonded to three Si)", "note": "In HSE06's charge +1 one of the stack's own H atoms has left its bond (N163–H164), which makes another defect. Its energy and levels include that reaction.", "HSE06": 4.17, "HISS": 4.55, "r²SCAN": 4.14}, {"member": "2.4 Å into the amorphous Si₃N₄ from interface 1, Si(111) under Si₃N₄ (at N235, which was bonded to three Si)", "note": "In HSE06's charge −1 one of the stack's own H atoms has left its bond (Si125–H126), which makes another defect. Its energy and levels include that reaction.", "HSE06": 4.23, "HISS": 4.63, "r²SCAN": 4.31}, {"member": "3.2 Å into the amorphous Si₃N₄ from interface 1, Si(111) under Si₃N₄ (at N220, which was bonded to three Si)", "HSE06": 4.71, "HISS": 5.15, "r²SCAN": 4.84}, {"member": "4.5 Å into the amorphous Si₃N₄ from interface 1, Si(111) under Si₃N₄ (at N243, which was bonded to three Si)", "HSE06": 4.72, "HISS": 5.2, "r²SCAN": 4.82}, {"member": "5.4 Å into the amorphous Si₃N₄ from interface 1, Si(111) under Si₃N₄ (at N242, which was bonded to three Si)", "note": "In HSE06's charge −1 a neighbouring Si has moved into the vacant site and left its own, which makes another defect. So a level between such a charge and another joins two different defects.", "HSE06": 4.05, "HISS": 4.37, "r²SCAN": 4.13}], "agreement": {"margin": 0.05, "all methods": {"on_each_member's_sign": {"agree": 6, "disagree": 0}, "on_each_pair's_order": {"agree": 13, "disagree": 0, "too_close_to_tell": 2}}, "HISS against HSE06": {"on_each_member's_sign": {"agree": 6, "disagree": 0}, "on_each_pair's_order": {"agree": 14, "disagree": 0, "too_close_to_tell": 1}, "mean_difference": 0.42, "mean_absolute_difference_as_percent_of_the_mean_size": 9.9, "mean_absolute_difference_in_changes_between_members_as_percent_of_their_mean_size": 17.2}, "r²SCAN against HSE06": {"on_each_member's_sign": {"agree": 6, "disagree": 0}, "on_each_pair's_order": {"agree": 13, "disagree": 0, "too_close_to_tell": 2}, "mean_difference": 0.07, "mean_absolute_difference_as_percent_of_the_mean_size": 1.9, "mean_absolute_difference_in_changes_between_members_as_percent_of_their_mean_size": 12.8}}}, {"quantity": "the formation energy of charge −1, in eV, with atoms exchanged with their elements and the Fermi level at the valence edge of Si", "methods_and_checks": ["Plane-wave PAW DFT, with waves that fade out about a cutoff of 510 eV and end at 561, the one k-point (¼, ¼, ¼) and 0.01 eV of Gaussian smearing. The meta-GGA r²SCAN and the screened hybrid HSE06 each relaxed all the atoms, at a fixed lattice. Each cell is a periodic stack of 200 to 350 atoms or so, and a charge's images are corrected for in a model of layered dielectrics. Each charge has the lowest form that a search found near that site with the charge kept at the defect. Where a level lies outside the stack's gap, one of its charges is only metastable, and may lie several eV over a form that gives its carrier to the bands. A layer's band edges are calculated apart, in the same functional on a k-mesh, and lined up by the potential at its inner atoms. They are the bulk material's, and lack a thin layer's confinement, though a monolayer's are those of the lone sheet. A crystal's have r²SCAN's shift from spin–orbit coupling, which nothing else has, and a glass's lie in the tails of its bands. Against 10 measured levels of dangling bonds at Si and SiC under SiO₂, HSE06 was 0.58 eV off on average (28% of the gap). That failed our check, as it did no better between like cases than predicting no change. On Si its +1/0 levels were on average 0.31 eV too low (28%), and its 0/−1 levels 0.13 eV too high (12%). On SiC those of a C adatom over a second-layer C, which may not be the measured centre, were 2.01 eV too high (62%). Against 46 measured levels of main-group defects in bulk crystals, placed in the middle of such stacks' channels, HSE06 gave a value for 43, and was 0.13 eV off on average (7% of the gap). That missed our marks, but beat predicting no change between like cases. Against 24 measured levels of transition metals placed likewise, HSE06 was 0.18 eV off on average (13% of the gap). That passed our check. Against 9 measured levels in insulators, which are less surely assigned, HSE06 gave a value for 7, and was 0.54 eV off on average (8% of the insulator's calculated gap), mostly too low. That missed our marks, but beat predicting no change between like cases. Against 36 measured valence offsets at insulators, HSE06 was 0.73 eV off on average (36% of their size), mostly too low. That missed our marks, but beat predicting no change between like cases. HSE06's isotropic hyperfine couplings were a median of 22% from 9 measured ones. That missed our marks, but beat predicting no change between like cases."], "members": [{"member": "0.8 Å into the amorphous Si₃N₄ from interface 1, Si(111) under Si₃N₄ (at N231, which was bonded to three Si)", "HSE06": 4.67, "HISS": 5.39, "r²SCAN": 4.5}, {"member": "1.2 Å into the amorphous Si₃N₄ from interface 1, Si(111) under Si₃N₄ (at N227, which was bonded to three Si)", "note": "In HSE06's charge +1 one of the stack's own H atoms has left its bond (N163–H164), which makes another defect. Its energy and levels include that reaction.", "HSE06": 4.22, "HISS": 4.81, "r²SCAN": 4.06}, {"member": "2.4 Å into the amorphous Si₃N₄ from interface 1, Si(111) under Si₃N₄ (at N235, which was bonded to three Si)", "note": "In HSE06's charge −1 one of the stack's own H atoms has left its bond (Si125–H126), which makes another defect. Its energy and levels include that reaction.", "HSE06": 4.06, "HISS": 4.6, "r²SCAN": 3.88}, {"member": "3.2 Å into the amorphous Si₃N₄ from interface 1, Si(111) under Si₃N₄ (at N220, which was bonded to three Si)", "HSE06": 5.61, "HISS": 6.31, "r²SCAN": 5.51}, {"member": "4.5 Å into the amorphous Si₃N₄ from interface 1, Si(111) under Si₃N₄ (at N243, which was bonded to three Si)", "HSE06": 4.3, "HISS": 4.83, "r²SCAN": 4.14}, {"member": "5.4 Å into the amorphous Si₃N₄ from interface 1, Si(111) under Si₃N₄ (at N242, which was bonded to three Si)", "note": "In HSE06's charge −1 a neighbouring Si has moved into the vacant site and left its own, which makes another defect. So a level between such a charge and another joins two different defects.", "HSE06": 3.88, "HISS": 4.51, "r²SCAN": 3.72}], "agreement": {"margin": 0.05, "all methods": {"on_each_member's_sign": {"agree": 6, "disagree": 0}, "on_each_pair's_order": {"agree": 14, "disagree": 0, "too_close_to_tell": 1}}, "HISS against HSE06": {"on_each_member's_sign": {"agree": 6, "disagree": 0}, "on_each_pair's_order": {"agree": 14, "disagree": 0, "too_close_to_tell": 1}, "mean_difference": 0.618, "mean_absolute_difference_as_percent_of_the_mean_size": 13.9, "mean_absolute_difference_in_changes_between_members_as_percent_of_their_mean_size": 13.9}, "r²SCAN against HSE06": {"on_each_member's_sign": {"agree": 6, "disagree": 0}, "on_each_pair's_order": {"agree": 15, "disagree": 0}, "mean_difference": -0.155, "mean_absolute_difference_as_percent_of_the_mean_size": 3.5, "mean_absolute_difference_in_changes_between_members_as_percent_of_their_mean_size": 4.1}}}]}